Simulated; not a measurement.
{"step": "CH3CH2CH3* → CH3CH2CH2* + H*", "face": "PtSi(011)", "about": "Part of a network of reactions for the thermal atomic layer deposition of PtSi on itself. The slab was cut from the crystal at rev-vdW-DF2's lattice (a = 5.657, b = 3.626, c = 5.967 Å), and is 8.2 Å thick, with its lowest 50% of atoms held and Si outermost. In rev-vdW-DF2 it had the lowest surface energy of 37 endings of 9 low-index faces that aren't polar, each in its smallest cell, at chemical potentials midway between those of the film's equilibria with its two neighbouring solids. In rev-vdW-DF2's tests of this slab with Cl, CO and an adatom, a finer k-mesh than the energies' moved an energy of adsorption by up to 0.02 eV (1.4%), and more held layers by 0.11 eV (9.7%), where the percentages are of those energies' mean size.", "method": "Plane-wave PAW DFT in our DFT code. rev-vdW-DF2 made the structures and vibrations, from starts that learned potentials proposed, and r²SCAN+rVV10, optB88-vdW and RPBE are single points on those structures. optB88-vdW is close kin to rev-vdW-DF2, so their agreement shows little, and RPBE has no dispersion, so it binds large fragments too weakly. A star marks what is adsorbed. Each fragment is alone in its cell on a clean face, where a film that grows is crowded and rough. Energies are electronic, with no zero-point energy unless they say so. The slab is Pt48Si48, with its lowest 48 atoms held, in a cell of 1.58 nm² by 25 Å, with a dipole correction. Its k-mesh is 2×2 shifted for structures and 2×2 shifted for energies, which are extrapolated from a Gaussian smearing of 0.2 eV. Each energy had a search for lower electronic states. rev-vdW-DF2's also tested for a magnet, and the other methods have spin only where it found one. Wavenumbers are with the slab held still, so by the reduced mass the stretch of a bond to one of its atoms is too low, by up to about half where that atom is much the lighter. Reactants and products are each at their lowest found, and apart, from runs that aren't among those timed here. Free molecules and solids were relaxed in rev-vdW-DF2 too, in cells and meshes of their own, and each method has one cutoff for them and the slab. Atoms count as bonded within 1.22 times the sum of their covalent radii plus 0.1 Å, and hollows of different stacking aren't told apart.", "search": "The learned potential PET-MAD began 18 scans and 40 guesses with the bonds half made, and refined the lowest, which it also tried at 24 other places. Another learned potential climbed from 32 copies of the lowest tops. DFT tried 4 of the lowest paths, and a lower one may exist. Moves between sites and conformers are taken to be faster than the step. One calculator jumped between all these structures, which is the likely cause of any warning on its trajectory's energy.", "known_errors": ["Against 15 barriers of small molecules on Ru, Rh, Ir and NiAl, derived from measurements (three are those of functionals that match molecular beams, one of them RPBE), the mean absolute error was 0.41 eV (46% of the mean size) in rev-vdW-DF2, 0.50 (55%) in r²SCAN+rVV10, 0.35 (39%) in optB88-vdW and 0.16 (18%) in RPBE. On average rev-vdW-DF2 put the 7 from the gas 0.56 eV (77%) too low, the 5 splittings on the surface 0.29 eV (31%) too low and the 3 recombinations 0.28 eV (22%) too high. In rev-vdW-DF2, 29 differences between them of over 0.2 eV (0.87 on average) were 58% off, and 86% had the right sign. So rev-vdW-DF2 missed our pass mark (0.2 eV and 25%, with differences under 50% off and 85% right in sign). RPBE met it. Trends between faces are barely tested. No measured case had a halogen, a precursor or a large ligand, or was on Mo or a silicide.", "A random 162 steps were searched again on PET-MAD alone, about three times as hard and from another seed. In rev-vdW-DF2 its top was over 0.1 eV lower (about 14% of a typical barrier) in 24, and that much higher in 11. Only 10 of the lower ones were converged saddles that lead to the products, and those were at most 0.5 eV lower.", "As a test of the program alone, VASP made r²SCAN+rVV10 single points on the same structures for 1099 steps of smaller fragments without spin. Its barriers differed from our DFT code's by a mean 0.004 eV (0.6% of their mean size), and by at most 0.03."], "outcome": "The top is a saddle that was converged on DFT's forces, with a negative curvature along its mode. DFT relaxations from its two sides gave the structures before and after it. Those could stop at 0.05 eV/Å, so either may be a shelf and no true minimum.", "top_above_the_reactants_eV": {"rev-vdW-DF2": 1.21, "r²SCAN+rVV10": 1.1, "optB88-vdW": 1.33, "RPBE": 1.45, "range": "0.35 eV, 28% of their mean size (0.23 eV without RPBE)"}, "top_above_the_free_molecule_eV": {"rev-vdW-DF2": 0.89, "r²SCAN+rVV10": 0.75, "optB88-vdW": 0.93, "RPBE": 1.63, "range": "0.88 eV, 84% of their mean size (0.18 eV without RPBE)", "signs": "agree"}, "reaction_energy_eV": {"rev-vdW-DF2": -1.04, "r²SCAN+rVV10": -1.36, "optB88-vdW": -0.99, "RPBE": -0.96, "range": "0.40 eV, 37% of their mean size (0.37 eV without RPBE)", "signs": "agree"}, "rates": {"about": "By transition-state theory, at kT/h over the highest in free energy of the top and the two sides, with no tunnelling, diffusion or count of equivalent paths. Where two fragments meet, a constant is per site, and is to be multiplied by both coverages. The adsorbate's atoms vibrate harmonically on a rigid slab, with imaginary modes and those under 50 cm⁻¹ raised to that, which understates the entropy of what is loosely bound.", "°C": [200, 300, 400], "forward": {"rev-vdW-DF2_zero_point_change_to_the_top_eV": -0.14, "rev-vdW-DF2_prefactor_over_the_top_at_300_°C_per_s": "2.5e+11", "log10_rate_constant_per_s": {"rev-vdW-DF2": [0.0, 2.0, 3.4], "r²SCAN+rVV10": [1.2, 3.0, 4.2], "optB88-vdW": [-1.3, 0.9, 2.5], "RPBE": [-2.5, -0.1, 1.6], "range": [3.7, 3.1, 2.6], "range_without_RPBE": [2.5, 2.1, 1.7]}}, "backward": {"rev-vdW-DF2_zero_point_change_to_the_top_eV": -0.07, "rev-vdW-DF2_prefactor_over_the_top_at_300_°C_per_s": "6.3e+12", "log10_rate_constant_per_s": {"rev-vdW-DF2": [-10.5, -6.4, -3.5], "r²SCAN+rVV10": [-12.7, -8.2, -5.0], "optB88-vdW": [-11.3, -7.1, -4.1], "RPBE": [-12.1, -7.7, -4.7], "range": [2.2, 1.8, 1.5], "range_without_RPBE": [2.2, 1.8, 1.5]}}, "from_the_gas": {"about": "Of an ideal gas that is trapped at every collision, and then either leaves or takes this step, on 15 sites a nm².", "collisions_per_site_and_s_at_10_Pa": [12000.0, 11000.0, 10000.0], "log10_chance_per_collision": {"rev-vdW-DF2": [-12.1, -10.5, -9.3], "r²SCAN+rVV10": [-10.5, -9.2, -8.3], "optB88-vdW": [-12.5, -10.8, -9.6], "RPBE": [-20.0, -17.0, -14.9], "range": [9.5, 7.8, 6.6], "range_without_RPBE": [2.0, 1.6, 1.3]}}}, "in_rev-vdW-DF2": {"apart": {"CH3CH2CH3*": "no bond to the slab", "CH3CH2CH2*": "C to 1 Si", "H*": "H to 1 Si"}, "along_the_path": {"before": {"eV_against_the_top_on_the_structures_mesh": -1.2, "parting_C1–H2_Å": 1.1, "bonded": "no bond to the slab"}, "top": {"eV_against_the_top_on_the_structures_mesh": 0.0, "parting_C1–H2_Å": 1.45, "bonded": "C to 1 Si; H to 1 Si"}, "after": {"eV_against_the_top_on_the_structures_mesh": -1.32, "parting_C1–H2_Å": 2.97, "bonded": "C to 1 Si; H to 1 Pt"}}, "at_the_top": {"bonds_to_the_slab_Å": {"C1–Si(s)": [2.13], "H2–Si(s)": [1.72]}, "own_bonds_Å": {"C1–C5": 1.53, "C5–C8": 1.53}, "bader_charge_e": -0.24, "bader_charges_e": {"C1": -0.45, "C5": 0.06, "C8": 0.02}, "work_function_eV": {"clean": 5.07, "with_it": 4.58}, "largest_move_of_a_slab_atom_Å": 0.16, "wavenumbers_cm-1": "1226i 33 74 93 131 171 242 355 383 695 736 807 873 987 1026 1070 1130 1164 1255 1320 1352 1367 1429 1440 1445 1502 2891 2921 2932 2954 2957 2995 3011", "structure_Å": "C1 0.00 0.00 1.87; H2 0.75 0.49 0.74; H3 -1.04 -0.33 2.06; H4 0.07 1.00 2.33; C5 1.01 -1.02 2.43; H6 1.15 -1.83 1.69; H7 0.56 -1.49 3.32; C8 2.34 -0.38 2.79; H9 2.22 0.38 3.58; H10 3.06 -1.14 3.15; H11 2.80 0.12 1.92; Si(s) -0.64 0.02 -0.16"}}, "notes": ["In RPBE the reactant lies above the free molecule at this structure, so that method's rates here mean little.", "No barrier was sought between the gas and its adsorbed state."], "run_times": ["a search for a fragment's poses with the learned potential PET-MAD (107 atoms): 467 s on 16 vCPUs (AMD EPYC).", "a search for a step's saddles with the learned potential PET-MAD (107 atoms): 2,156 s on 16 vCPUs (Intel Xeon).", "rev-vdW-DF2 search for a saddle and its ends in our DFT code, with the learned potential PET-MAD choosing the steps, 2 runs (107 atoms): 1,135 to 1,628 s each on 16 vCPUs (AMD EPYC).", "rev-vdW-DF2 relaxation of a slab in our DFT code (96 atoms): 43 s on 16 vCPUs (AMD EPYC).", "rev-vdW-DF2 single point on a slab in our DFT code, with a search for lower electronic states, 3 runs (96 to 107 atoms): 25 to 295 s each on 16 vCPUs (AMD EPYC).", "r²SCAN+rVV10 single point on a slab in our DFT code, with a search for lower electronic states, 2 runs (96 to 107 atoms): 137 to 204 s each on 16 vCPUs (AMD EPYC).", "optB88-vdW single point on a slab in our DFT code, with a search for lower electronic states, 2 runs (96 to 107 atoms): 42 to 59 s each on 16 vCPUs (AMD EPYC, Intel Xeon).", "RPBE single point on a slab in our DFT code, with a search for lower electronic states, 2 runs (96 to 107 atoms): 25 to 37 s each on 16 vCPUs (AMD EPYC).", "searches for saddles and their ends with a learned potential, and not DFT (107 atoms): 32 s on one shared H100.", "rev-vdW-DF2 force constants of an adsorbate by finite differences in our DFT code, 2 runs (107 atoms): 643 to 1,203 s each on 16 vCPUs (AMD EPYC, Intel Xeon)."]}